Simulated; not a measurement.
{"reaction": "Mo(OiPr)5 → Mo(OiPr)4 + OiPr", "what": "Loss of OiPr from pentaisopropoxomolybdenum as a radical, in the gas", "ligands": {"OiPr": "isopropoxo"}, "about": "Each species is calculated as one uncharged molecule in vacuum, in its lowest form found, whatever its form in a real solid, liquid or vapour. Molecules are chosen to fill series, and some have never been made.", "series": ["Loss of OiPr from M(OiPr)5 as a radical, in the gas", "Loss of X from MoX5 as a radical, in the gas", "Loss of OiPr from Mo(OiPr)ₙCl₅₋ₙ as a radical, in the gas", "Loss of OiPr from Mo(OiPr)ₙ as a radical, in the gas"], "method": {"program": "The DFT code, in Gaussian basis sets, with all electrons and scalar relativity (X2C).", "structures": "Shapes, conformers and spins were searched with the learned potential OrbMol-v2. The lowest few of each spin were then relaxed in PBE0-D3(BJ), which also gave the harmonic vibrations. That used x2c-TZVPPall on C and H, and the energies' basis on other atoms.", "energies": "Single points on those structures, each with a search for lower electronic states, in x2c-TZVPPall (quadruple zeta from K on) with added diffuse functions, and with no counterpoise correction. Open shells are unrestricted, and so is a singlet where that lowers it. Each species has the spin that is lowest in ωB97M-V, which is the main method. ωB97M(2) is a double hybrid. Its second-order term can fail badly for a partly filled d shell, above all in the first row.", "thermal_terms": "An ideal gas at 1 bar, of rigid rotors with PBE0-D3(BJ)'s unscaled harmonic vibrations. The entropy of modes under about 100 cm⁻¹ is damped by Grimme's formula. Only one conformer counts, so entropies and free energies of floppy molecules are rough. All the methods share these terms, and the spin–orbit shift.", "charges_and_bond_orders": "Intrinsic charges and spin populations come from the DFT code's own form of intrinsic atomic orbitals, and bond orders are Wiberg–Mayer indices in similar orbitals.", "spin_orbit_coupling": "Its shift is that of self-consistent two-component PBE0, in a triple-zeta basis with spin–orbit core potentials on heavy atoms. A light degenerate radical has its first-order lowering instead, and a free F, Cl or Br atom has its hydride's shift plus that lowering (an atom's from the DFT code's built-in PBE atom)."}, "check_against_measurements": "This reaction counts as unchecked, as the check had too few cases like it. On 30 measured transition metals' bond enthalpies (nearly all to F, Cl or methyl, and none of them to Zr or Hf), ωB97M-V is off by a mean of 18 kJ/mol (4.8%), and passes the marks that were set beforehand.", "check_of_the_search": "Of 139 random reactions that were searched again, with 2.5 times the effort and other random starts, 0 of 263 species and 2 of 32 saddles came out over 4 kJ/mol lower. The largest fall in a barrier was 41 kJ/mol (13%). The reaction enthalpies moved by a mean of 0.1 kJ/mol (0.04%). That leaves out 1 whose repeat hadn't ended.", "doubts": ["Some of these results are doubtful; see the notes after them."], "products_less_reactants": {"enthalpy_at_298_K_kJ_per_mol": {"ωB97M-V": 301.4, "PBE0-D3(BJ)": 299.1, "r²SCAN-D4": 319.2, "ωB97M(2)": 330.4}, "agreement": "The 4 values agree on its sign. They span 31 kJ/mol, or 10% of ωB97M-V's.", "its_parts_kJ_per_mol": {"ωB97M-V electronic energy": 313.5, "spin–orbit shift": -0.2, "PBE0-D3(BJ) zero-point energy": -13.4, "heating to 298 K": 1.5}, "PBE0-D3(BJ)_entropy_at_298_K_J_per_mol_K": 208, "ωB97M-V_Gibbs_energy_at_1_bar_kJ_per_mol": {"298 K": 239, "500 K": 196, "700 K": 153}, "D3(BJ)_dispersion's_part_of_PBE0's_value_kJ_per_mol": 20.7}, "the_broken_bond_in_PBE0-D3(BJ)": {"ligand": "OiPr", "distances_Å": {"Mo–O": 1.928}, "bond_order": 0.79, "relaxed_force_constant_N_per_m": 299, "ligand's_intrinsic_charge_e": -0.4, "ligand's_Bader_charge_e": -0.55, "electronic_energy_to_part_the_unrelaxed_fragments_kJ_per_mol": 367, "their_relaxation_afterwards_kJ_per_mol": {"the rest": -50, "the ligand": -5}}, "ceilings_on_the_rate": {"method": "A rough ceiling, as no path was searched: the equilibrium constant, times the rate at which the two products would rejoin if every collision of hard spheres 5 Å across did so, and at most kT/h. A barrier to rejoining, a change of spin or the need to line up makes the real rate lower, perhaps by powers of ten. It's the forward rate alone, in the high-pressure limit, so a small molecule at a reactor's pressure can be far slower, and a surface far faster. The rates aren't checked against measurements, and an error of 10 kJ/mol changes one 8-fold at 300 °C. The methods share their entropies, whose error can be tenfold too, and isn't in the spread.", "200 °C": {"log10_of_the_rate_per_s": {"ωB97M-V": -12.5, "PBE0-D3(BJ)": -12.3, "r²SCAN-D4": -14.5, "ωB97M(2)": -15.7}, "spread_across_methods_in_powers_of_ten": 3.4, "in_ωB97M-V": {"set_by": "the products' parting", "ΔH_kJ_per_mol": 300, "log10_of_the_prefactor_of_exp(−ΔH/RT)_per_s": 20.6}}, "300 °C": {"log10_of_the_rate_per_s": {"ωB97M-V": -6.7, "PBE0-D3(BJ)": -6.5, "r²SCAN-D4": -8.4, "ωB97M(2)": -9.4}, "spread_across_methods_in_powers_of_ten": 2.8, "in_ωB97M-V": {"set_by": "the products' parting", "ΔH_kJ_per_mol": 299, "log10_of_the_prefactor_of_exp(−ΔH/RT)_per_s": 20.5}}, "400 °C": {"log10_of_the_rate_per_s": {"ωB97M-V": -2.7, "PBE0-D3(BJ)": -2.5, "r²SCAN-D4": -4.0, "ωB97M(2)": -4.9}, "spread_across_methods_in_powers_of_ten": 2.4, "in_ωB97M-V": {"set_by": "the products' parting", "ΔH_kJ_per_mol": 298, "log10_of_the_prefactor_of_exp(−ΔH/RT)_per_s": 20.4}}}, "species": [{"species": "Mo(OiPr)5", "name": "pentaisopropoxomolybdenum", "formula": "C15H35MoO5", "spin": "doublet", "⟨S²⟩_in_ωB97M-V": 0.754, "starts_relaxed": {"by the learned potential": 56, "by DFT, until clearly higher": 2}, "in_PBE0-D3(BJ)": {"bonds_to_the_centre": [{"ligand": "OiPr", "count": 1, "distances_Å": {"Mo–O": 1.842}, "bond_order": 0.96, "relaxed_force_constant_N_per_m": 387, "ligand's_intrinsic_charge_e": -0.29}, {"ligand": "OiPr", "count": 1, "distances_Å": {"Mo–O": 1.915}, "bond_order": 0.82, "relaxed_force_constant_N_per_m": 320, "ligand's_intrinsic_charge_e": -0.38}, {"ligand": "OiPr", "count": 2, "distances_Å": {"Mo–O": 1.88}, "bond_order": 0.9, "relaxed_force_constant_N_per_m": 355, "ligand's_intrinsic_charge_e": -0.34}, {"ligand": "OiPr", "count": 1, "distances_Å": {"Mo–O": 1.928}, "bond_order": 0.79, "relaxed_force_constant_N_per_m": 299, "ligand's_intrinsic_charge_e": -0.4}], "angles_degrees": {"O–Mo–O": [86, 87, 88, 94, 97, 119, 120, 122, 169]}, "centre's_charge_e": {"intrinsic": 1.74, "Bader": 2.59}, "centre's_intrinsic_spin_population": 0.9, "dipole_moment_D": 1.25, "highest_filled_level_eV": -5.41, "orbital_gap_eV": 3.48, "zero_point_energy_kJ_per_mol": 1290.1, "entropy_at_298_K_J_per_mol_K": 793, "strongest_harmonic_infrared_bands_[cm⁻¹,km/mol]": [[632, 267], [652, 274], [999, 726], [1136, 303], [3130, 324]], "atoms_Å": "Mo 0.000 0.000 0.000; C -2.497 -2.010 -1.918; C -1.162 -2.410 -1.326; C -1.118 -3.857 -0.890; O -0.897 -1.598 -0.187; H -2.711 -2.605 -2.808; H -3.298 -2.168 -1.194; H -2.490 -0.956 -2.204; H -0.368 -2.215 -2.055; H -1.887 -4.052 -0.140; H -1.292 -4.514 -1.745; H -0.145 -4.098 -0.462; C -3.327 0.425 1.678; C -2.129 1.357 1.673; C -2.050 2.194 2.934; O -0.949 0.602 1.551; H -3.267 -0.265 2.523; H -3.360 -0.164 0.760; H -4.257 0.992 1.758; H -2.203 2.022 0.803; H -1.963 1.549 3.812; H -1.179 2.849 2.902; H -2.943 2.814 3.048; C 1.562 -0.975 3.190; C 1.772 0.300 2.400; C 3.167 0.865 2.564; O 1.581 0.033 1.017; H 1.720 -0.797 4.256; H 2.262 -1.745 2.860; H 0.544 -1.341 3.052; H 1.032 1.039 2.717; H 3.357 1.115 3.610; H 3.287 1.769 1.966; H 3.914 0.136 2.242; C 0.874 3.102 -1.846; C -0.259 2.130 -2.097; C -1.483 2.801 -2.683; O -0.645 1.536 -0.865; H 1.732 2.581 -1.418; H 1.189 3.576 -2.777; H 0.558 3.881 -1.149; H 0.091 1.341 -2.769; H -2.285 2.075 -2.832; H -1.848 3.583 -2.014; H -1.245 3.253 -3.648; C 2.563 -2.229 -1.403; C 2.474 -0.729 -1.619; C 3.033 -0.311 -2.965; O 1.138 -0.294 -1.528; H 2.149 -2.498 -0.430; H 3.602 -2.562 -1.436; H 2.009 -2.762 -2.180; H 3.042 -0.237 -0.819; H 2.955 0.769 -3.092; H 4.084 -0.595 -3.055; H 2.475 -0.792 -3.773"}}, {"species": "Mo(OiPr)4", "name": "tetraisopropoxomolybdenum", "formula": "C12H28MoO4", "spin": "triplet", "⟨S²⟩_in_ωB97M-V": 2.007, "spins_tried": ["singlet", "triplet"], "electronic_energies_of_other_low_spins_over_this_one_kJ_per_mol": {"singlet": {"ωB97M-V": 7.9, "PBE0-D3(BJ)": 16.5, "r²SCAN-D4": 13.2, "ωB97M(2)": -4.4}}, "starts_relaxed": {"by the learned potential": 110, "by DFT, until clearly higher": 5}, "in_PBE0-D3(BJ)": {"bonds_to_the_centre": [{"ligand": "OiPr", "count": 2, "distances_Å": {"Mo–O": 1.883}, "bond_order": 0.91, "relaxed_force_constant_N_per_m": 362, "ligand's_intrinsic_charge_e": -0.38}, {"ligand": "OiPr", "count": 1, "distances_Å": {"Mo–O": 1.925}, "bond_order": 0.88, "relaxed_force_constant_N_per_m": 321, "ligand's_intrinsic_charge_e": -0.4}, {"ligand": "OiPr", "count": 1, "distances_Å": {"Mo–O": 1.897}, "bond_order": 0.87, "relaxed_force_constant_N_per_m": 349, "ligand's_intrinsic_charge_e": -0.38}], "angles_degrees": {"O–Mo–O": [94, 95, 111, 115, 116, 120]}, "centre's_charge_e": {"intrinsic": 1.54, "Bader": 2.22}, "centre's_intrinsic_spin_population": 1.77, "dipole_moment_D": 1.07, "highest_filled_level_eV": -4.99, "orbital_gap_eV": 4.12, "zero_point_energy_kJ_per_mol": 1028.8, "entropy_at_298_K_J_per_mol_K": 702, "strongest_harmonic_infrared_bands_[cm⁻¹,km/mol]": [[981, 140], [991, 382], [1142, 257], [1153, 276], [3129, 228]], "atoms_Å": "Mo 0.000 0.000 0.000; C 3.944 1.175 -0.226; C 2.551 1.358 -0.790; C 2.555 1.602 -2.285; O 1.803 0.182 -0.513; H 3.901 0.991 0.848; H 4.437 0.325 -0.701; H 4.548 2.068 -0.400; H 2.061 2.204 -0.295; H 3.003 0.752 -2.806; H 3.128 2.499 -2.530; H 1.535 1.736 -2.650; C 0.270 0.947 3.342; C -0.658 -0.185 2.949; C -2.108 0.248 2.890; O -0.262 -0.744 1.704; H 1.305 0.602 3.366; H 0.011 1.331 4.331; H 0.191 1.765 2.622; H -0.558 -0.999 3.677; H -2.230 1.062 2.171; H -2.745 -0.583 2.584; H -2.447 0.602 3.866; C -1.780 3.713 0.511; C -1.554 2.514 -0.390; C -1.483 2.907 -1.853; O -0.346 1.893 -0.001; H -2.710 4.224 0.253; H -0.955 4.420 0.403; H -1.832 3.409 1.557; H -2.388 1.809 -0.262; H -1.328 2.023 -2.472; H -0.654 3.600 -2.013; H -2.407 3.394 -2.173; C -1.002 -1.407 -3.443; C -1.360 -1.634 -1.989; C -0.448 -2.656 -1.330; O -1.319 -0.393 -1.305; H -1.098 -2.329 -4.020; H 0.030 -1.054 -3.524; H -1.658 -0.654 -3.881; H -2.394 -1.994 -1.925; H -0.528 -3.626 -1.824; H 0.602 -2.347 -1.405; H -0.708 -2.800 -0.278"}}, {"species": "OiPr", "name": "isopropoxyl radical", "formula": "C3H7O", "smiles": "CC(C)[O]", "spin": "doublet", "⟨S²⟩_in_ωB97M-V": 0.754}], "notes_on_the_results": {"doubts": ["The methods disagree on the spin of Mo(OiPr)4: the singlet is lower in ωB97M(2). Every value is for the triplet."]}, "run_times": ["search over shapes, conformers and spins, with the learned potential OrbMol-v2, 3 runs (11 to 56 atoms): 14 to 1,410 s each on 4 vCPUs (AMD EPYC).", "PBE0-D3(BJ) relaxations and vibrations, in the DFT code (56 atoms): 2,552 s on 32 vCPUs (AMD EPYC).", "single points in four functionals, with PBE0's charges and bond orders, in the DFT code (56 atoms): 634 s on 32 vCPUs (AMD EPYC).", "PBE0-D3(BJ) relaxations and vibrations, in the DFT code (45 atoms): 5,708 s on 16 vCPUs (AMD EPYC).", "single points in four functionals, with PBE0's charges and bond orders, in the DFT code, 2 runs (45 atoms): 425 to 846 s each on 16 vCPUs (AMD EPYC).", "PBE0-D3(BJ) relaxations and vibrations, in the DFT code (11 atoms): 35 s on 4 vCPUs (AMD EPYC).", "single points in four functionals, with PBE0's charges and bond orders, in the DFT code (11 atoms): 49 s on 4 vCPUs (AMD EPYC).", "PBE0 single points without and with spin–orbit coupling, in the DFT code, 2 runs (45 to 56 atoms): 262 to 566 s each on 16 vCPUs (AMD EPYC).", "PBE0 single points without and with spin–orbit coupling, in the DFT code (11 atoms): 33 s on 4 vCPUs (AMD EPYC).", "PBE0-D3(BJ) single points of the two unrelaxed fragments, in the DFT code (45 atoms): 46 s on 16 vCPUs (AMD EPYC)."]}